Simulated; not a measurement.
{"molecule": "BrO2", "what": "The cross section and rate for the ionisation of bromine dioxide by electrons, with its polarisability, in the gas", "formula": "BrO2", "about": "Each species is calculated as one molecule in vacuum, in its lowest form found. Molecules are chosen to fill series, and some have never been made.", "series": ["The ions of MO2, in the gas"], "method": {"structure": "The lowest form found of the neutral, a doublet, from starts that the learned potential OrbMol-v2 proposed. It was relaxed in ωB97X-D3(BJ), in PySCF.", "cross_section": "The binary-encounter-Bethe (BEB) model of Kim and Rudd (Phys. Rev. A 50, 3954), a formula with no fitted constant, on the binding and kinetic energies of Hartree–Fock orbitals from PySCF 2.15.1. Those are in def2-TZVP. The level with the largest share (48%) of the orbital that ωB97X-D3(BJ)'s ion lacks is moved to ωB97M-V's vertical ionisation energy, as is any that lies above that, and the others keep Hartree–Fock's energies, which are often too deep. The rates depend strongly on those levels, so they're rougher than the peak. It's the total over all the ions that a collision gives, but leaves out excitation followed by autoionisation. Orbitals of like energies are listed together. Atoms beyond Ne have that basis uncontracted, and SBKJC core potentials, after Huo and Kim (Chem. Phys. Lett. 319, 576). Ionisation from those cores is left out.", "on_G₀W₀'s_levels": "The same sum, on ωB97X-D3(BJ)'s orbitals in that basis, with their binding energies from PySCF's G₀W₀ (density-fitted, by analytic continuation), and with no level moved. Each estimates a band of the photoelectron spectrum, without spin–orbit coupling, though beyond about 20 eV a real band often breaks up into satellites. Levels that DFT puts deeper than 40 eV only keep DFT's energies, and are marked so. A level's make-up is Löwdin's, in the free atoms' orbitals. Each spin has levels of its own, which only roughly stand for the ion's multiplets.", "dipole_and_polarisability": "ωB97M-V without its VV10 term, in PySCF, with all electrons in x2c-TZVPPall and diffuse functions. The polarisability is the electronic part alone, from the dipole in small static fields."}, "checks_against_measurements": ["On 13 measured peak cross sections of main-group molecules (etchants, CO2 and halides of Si, Ga, Ge and Sn), BEB on Hartree–Fock's levels is off by a mean of 1.54 Å² (20.6%), and it misses the limits that were set beforehand (20% in values, 50% in their differences, and 85% of those with the right sign). Its mean signed error is -9.8%, and its largest is 3.71 Å². Its differences between related molecules are 38% off, and 10 of the 11 that are clearly not zero have the right sign. On those 13, BEB on G₀W₀'s levels is off by 22.7%, and misses the limits too. On 7 more (alcohols, oxides of nitrogen and C2H2), which are too few to judge, the two are off by 12.5% and 20.6%, or 16.1% and 19.5% with a rough value for SiMe4.", "The rates, and the cross sections away from the peak, aren't checked.", "On 240 measured photoelectron bands up to 20 eV, of 50 small closed-shell molecules with no metal (matched in order), G₀W₀ is off by a mean of 0.24 eV (1.6%) and at most 1.0 eV, which passes the limit of 3% that was set beforehand. On 58 measured first bands of closed shells, many with heavy atoms, G₀W₀ is off by a mean of 0.15 eV (1.3%) and at most 0.5 eV, which passes the limit of 3% that was set beforehand. Radicals' aren't checked.", "On 16 measured polarisabilities (of hydrides, halides, three metallocenes and OsO4), ωB97M-V is off by a mean of 0.31 Å³ (3.6%), which passes the limit of 6% that was set beforehand, as do its trends. It had no case like this one, so this counts as unchecked."], "doubts": ["Some of these results are doubtful; see the notes after them."], "vertical_ionisation_energy_eV": {"ωB97M-V": 10.55, "PBE0-D3(BJ)": 10.56, "r²SCAN-D4": 10.49, "B2GP-PLYP-D3(BJ)": 11.03, "CCSD(T)": 10.54}, "Hartree–Fock_orbitals_[binding_eV,kinetic_eV,electrons]": [[11.4, 49.7, 1, "moved to the ionisation energy"], [11.6, 49.6, 1], [13.2, 58.6, 2], [14.2, 58.4, 1], [14.7, 55.2, 1], [16.2, 48.6, 1], [16.5, 32.7, 1], [17.9, 52.5, 1], [18.2, 45.7, 1], [18.5, 55.4, 1], [19.1, 49.5, 1], [20.5, 55.5, 1], [26.2, 50.1, 1], [27.6, 48.3, 1], [35.6, 71.6, 1], [36.8, 66.4, 1], [39.1, 48.0, 1], [41.1, 61.8, 1], [561.2, 794.7, 4]], "BEB_cross_section_Å²": {"12 eV": 0.0771, "15 eV": 0.427, "20 eV": 1.39, "30 eV": 3.19, "50 eV": 4.98, "70 eV": 5.6, "100 eV": 5.73, "200 eV": 4.87, "500 eV": 3.02, "1000 eV": 1.87}, "its_peak": {"eV": 92, "Å²": 5.74}, "BEB_rate_coefficient_for_Maxwellian_electrons_m³_per_s": {"kT = 2 eV": {"value": 6.4e-17, "with_the_methods'_highest_and_lowest_ionisation_energies": [5.6e-17, 6.6e-17]}, "kT = 3 eV": {"value": 6.4e-16, "with_the_methods'_highest_and_lowest_ionisation_energies": [6e-16, 6.5e-16]}, "kT = 5 eV": {"value": 5.1e-15, "with_the_methods'_highest_and_lowest_ionisation_energies": [4.9e-15, 5.1e-15]}, "kT = 10 eV": {"value": 3.1e-14, "with_the_methods'_highest_and_lowest_ionisation_energies": [3.1e-14, 3.1e-14]}}, "on_G₀W₀'s_levels": {"G₀W₀_levels_[binding_eV,kinetic_eV,electrons,make-up]": [[10.5, 55.3, 1, "60% O 2p, 39% Br 4p"], [11.5, 58.5, 1, "97% O 2p"], [12.2, 61.8, 2, "92% O 2p"], [12.5, 62.8, 2, "93% O 2p"], [13.3, 63.9, 1, "99% O 2p"], [15.6, 30.3, 1, "62% Br 4p, 37% O 2p"], [16.3, 56.4, 1, "61% O 2p, 20% Br 4p"], [16.5, 41.9, 2, "47% O 2p, 41% Br 4p"], [16.7, 56.5, 1, "62% O 2p, 20% Br 4p"], [16.8, 32.8, 1, "60% Br 4p, 39% O 2p"], [23.1, 54.0, 1, "42% O 2s, 38% Br 4s"], [24.0, 54.0, 1, "41% O 2s, 40% Br 4s"], [30.4, 71.9, 1, "75% O 2s, 21% Br 4p"], [31.1, 73.7, 1, "76% O 2s, 20% Br 4p"], [34.0, 44.2, 2, "44% O 2s, 42% Br 4s"], [524.2, 793.9, 4, "100% O 1s", "DFT's"]], "BEB_cross_section_Å²": {"12 eV": 0.0768, "15 eV": 0.623, "20 eV": 1.91, "30 eV": 3.98, "50 eV": 5.97, "70 eV": 6.6, "100 eV": 6.67, "200 eV": 5.6, "500 eV": 3.43, "1000 eV": 2.11}, "its_peak": {"eV": 87, "Å²": 6.71}, "BEB_rate_coefficient_for_Maxwellian_electrons_m³_per_s": {"kT = 2 eV": 8.8e-17, "kT = 3 eV": 8.8e-16, "kT = 5 eV": 6.7e-15, "kT = 10 eV": 3.9e-14}, "agreement": "Its first level, at 10.53 eV, is within 1% of ωB97M-V's vertical ionisation energy. Its peak is 17% above that on Hartree–Fock's levels, and its rate at kT = 3 eV is 36% above theirs."}, "in_ωB97M-V": {"dipole_moment_D": 2.9, "mean_polarisability_Å³": 5.04}, "atoms_in_ωB97X-D3(BJ)_Å": "Br 0.000 0.000 0.000; O -0.174 -1.496 0.612; O 1.551 0.486 -0.044", "notes_on_the_results": {"doubts": ["In ωB97M-V, BrO2⁺ at the neutral's structure is a mixture of spins (⟨S²⟩ is 0.57, against 0.00 for a pure singlet), and no energy is corrected for that."]}, "run_times": ["ωB97X-D3(BJ) relaxations of a neutral species, with its vibrations, and its single points in four functionals and with spin–orbit coupling, and its ions at that structure, its Hartree–Fock orbitals and its dipole in small fields, in PySCF (3 atoms): 153 s on 4 vCPUs (AMD EPYC).", "ωB97X-D3(BJ) single points of a neutral and its cation, with the neutral's Hartree–Fock orbitals and G0W0 levels, in PySCF (3 atoms): 30 s on 4 vCPUs (AMD EPYC)."]}